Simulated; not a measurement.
{"formula": "NaMg4(AsO4)3", "space_group": "I-42d", "property": "band gap under pressure", "method": {"name": "r²SCAN, from cells of slightly less and more volume with the shape and atoms relaxed, at 0 K", "program": "dft", "known_error": "In our tests of r²SCAN on nine mostly stiff crystals without moments, the gap's dE/d ln V was on average 1.0 eV from the measured one and its dE/dP 7 meV per GPa, though a soft crystal's error per GPa can be many times that."}, "notes": ["The remaining notes are on the crystal's structure and ground state.", "The gap in r²SCAN is typically 20 to 30% too narrow, by our tests."], "values": {"gap_slope_with_pressure_meV_per_GPa": 45.8, "gap_slope_with_log_volume_eV": -5.5, "least_direct_gap_slope_with_log_volume_eV": -5.61, "hydrostatic_bulk_modulus_GPa": 120}, "structure": {"cell": {"a": 6.81, "c": 19.163}, "sites": [["Na", "4a", 0, 0, 0], ["Mg", "8c", 0, 0, 0.2708], ["Mg", "8d", 0.2572, 0.25, 0.125], ["As", "4b", 0, 0, 0.5], ["As", "8d", 0.845, 0.25, 0.125], ["O", "16e", 0.0077, 0.2034, 0.1906], ["O", "16e", 0.0461, 0.224, 0.3491], ["O", "16e", 0.0579, 0.2068, 0.5441]], "relaxed_in": "r²SCAN", "starting_structure": "a measured one from the Crystallography Open Database"}, "ground_state": {"method": "r²SCAN", "program": "dft", "energy_above_hull_meV_per_atom": 0, "band_gap_eV": 4.38, "magnetic_order": "none"}, "notes_on_the_results": {"notes": ["With 2% less and more volume (steps of 0.02 in ln V), and the shape and atoms relaxed, the pressure changes by +2.51 and −2.30 GPa, which is a bulk modulus of 120 GPa. Each 1% of volume changes a by 0.26% and c by 0.48%.", "The r²SCAN gap changes by +111 meV when squeezed and by −110 meV when stretched, so dE/d ln V is −5.50 eV and dE/dP is 45.8 meV per GPa.", "The least direct gap changes by +113 meV when squeezed and by −111 meV when stretched, so its dE/d ln V is −5.61 eV and its dE/dP is 46.7 meV per GPa."]}, "run_times": {"this_property": ["r²SCAN relaxation in a fixed cell, 5 runs (40 atoms, 100 k-points): from 23 s (2 steps) to 77 s (5 steps) on 16 vCPUs, summing to 3.4 min.", "r²SCAN single point with band energies, 3 runs (40 atoms, 32 k-points): from 7 s (bands at 18 k-points) to 22 s (bands at 32 k-points) on 16 vCPUs, summing to 36 s.", "Together these used 63 vCPU-minutes."]}}